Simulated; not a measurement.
{"formula": "CaLa3Ir", "space_group": "C2", "property": "Mössbauer parameters", "of": {"nucleus": "193Ir"}, "method": {"name": "r²SCAN", "program": "dft", "known_error": "These runs use the DFT code's usual PAW data, as the ground state did."}, "notes": ["The hyperfine field rests on the calculated magnetic order, leaves out its orbital and dipolar parts, which can be as large, and isn't given as a value. It has hardly been tested at this nucleus, and may be several times off.", "Spin–orbit coupling is left out, which can move the gradients at and beside Ir. In our tests it moved some heavy elements' by next to nothing, and Bi's in Bi₂Se₃ by over half.", "The gradients are those of the magnetic state, whose order, uneven filling of the orbitals or slight distortion can give a site a gradient or an asymmetry that the structure's symmetry forbids."], "caution": "The crystal's structure or ground state is in some doubt; see the notes after the results.", "values": {"sites": {"Ir1": {"isomer_shift_mm_per_s": 2.88, "quadrupole_splitting_mm_per_s": -6.68, "Vzz_1e21_V_per_m2": -43.2, "asymmetry": 0.12, "Vzz_axis": "at 81° to its shortest bond (to La)", "contact_hyperfine_field_T": null}, "Ir2": {"isomer_shift_mm_per_s": 3.15, "quadrupole_splitting_mm_per_s": -7.63, "Vzz_1e21_V_per_m2": -49.5, "asymmetry": 0.02, "Vzz_axis": "along a", "contact_hyperfine_field_T": null}}, "mean_isomer_shift_mm_per_s": 3.01}, "structure": {"cell": {"a": 8.635, "b": 12.761, "c": 7.663, "beta": 124.17}, "sites": [["Ca", "4c", 0.2282, 0, 0.3041], ["La", "4c", 0.0662, 0.2527, 0.7985], ["La", "4c", 0.0665, 0.7036, 0.2937], ["La", "4c", 0.2285, 0.9553, 0.8045], ["Ir", "2a", 0, 0.8422, 0], ["Ir", "2b", 0, 0.1059, 0.5]], "relaxed_in": "r²SCAN", "starting_structure": "a calculated one from the Alexandria database"}, "ground_state": {"method": "r²SCAN", "program": "dft", "energy_above_hull_meV_per_atom": 29, "magnetic_order": "ferromagnetic"}, "notes_on_the_results": {"notes": ["The parameters are for atoms at rest. Velocities are for the γ ray of 73 keV. The splitting has the sign of eQVzz, for the ground level's tabulated quadrupole moment Q of +751 mb (Stone, IAEA, INDC(NDS)-0833, 2021). A site's number counts its element's sites in the structure's order.", "At Ir1 the calculation gives a contact hyperfine field of −1.1 T, counted as positive along the crystal's net spin moment.", "At Ir2 the calculation gives a contact hyperfine field of +14.4 T, counted as positive along the crystal's net spin moment.", "By Löwdin's projections in the DFT code, Ir1's d orbitals hold 8.09 electrons, and dxy + dx²−y² − (dxz + dyz)/2 − dz² is −0.07, with z along the axis of Vzz; Ir2's d orbitals hold 8.02 electrons, and dxy + dx²−y² − (dxz + dyz)/2 − dz² is −0.10, with z along the axis of Vzz. These counts move charge from anions to cations, so they compare only between sites with like neighbours, and to about 0.03 electron. A positive imbalance makes Vzz more positive, but uneven p orbitals, which aren't counted, often outweigh it.", "The isomer shift is against Ir metal, from the density at the nucleus by a straight line that is fitted to the measured shifts of 7 sites. So few sites make the known error itself unsure, and five of them are complex ions, which we calculated in salts of our own choice.", "The remaining notes are on the crystal's structure and ground state.", "DFT often gives a metal weak moments that the real one lacks, so this one's may not be real."]}, "run_times": {"this_property": ["r²SCAN single point with electric field gradients (10 atoms, 1,215 k-points, spin-polarised): 15 min on 16 vCPUs (Intel Xeon).", "r²SCAN single point with electric field gradients on a coarser k-mesh as a check (10 atoms, 500 k-points, spin-polarised): 9.8 min on 16 vCPUs (Intel Xeon).", "r²SCAN single point (10 atoms, 256 k-points, spin-polarised): 2.6 min on 16 vCPUs (AMD EPYC).", "Together these used 7.3 vCPU-hours."]}}